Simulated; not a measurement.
{"formula": "V9Fe3Ga4", "space_group": "Pm", "property": "Bader charges", "method": {"name": "r²SCAN, with Bader's analysis of the density", "program": "our DFT code", "known_error": "In our tests on over 100 crystals, our DFT code's and VASP's mean charges of an element differed by 0.01 e in the median, and by about 0.3 e at most, in perchlorates, where our DFT code's match a calculation with all the electrons."}, "notes": ["Sites are numbered by element in the order of the structure's list, and are given only where an element's atoms differ by 0.05 e or more.", "A Bader charge is not an oxidation state: in a salt it's usually smaller, and in an alloy it also counts how the atoms share the space.", "Our own script averages the atoms' charges, and gives any maximum of the density on a bond between two like atoms of a non-metal or metalloid to those atoms.", "Electrons between the atoms, as in an electride, count as an atom's unless the density has a maximum there.", "The remaining notes are on the crystal's structure and ground state.", "r²SCAN puts the magnetic metals Cr, Fe and Co too low in energy beside many of their compounds, so one that has been made can seem unstable, most of all where that element is among its competing phases.", "r²SCAN can give a metal moments that are too large, or that the real one lacks, and can choose the wrong order."], "caution": "The crystal's structure or ground state is in some doubt; see the notes after the results.", "values": {"mean_charges_e": {"V": 0.55, "Fe": -0.48, "Ga": -0.87}, "charges_of_unlike_sites_e": {"V1": 0.47, "V2": 0.69, "V3": 0.48, "V4": 0.67, "V5": 0.64, "V6": 0.49, "V7": 0.5, "Fe1": -0.44, "Fe2": -0.57, "Fe3": -0.44, "Ga1": -0.87, "Ga2": -0.85, "Ga3": -0.8, "Ga4": -0.95}, "mean_basin_volumes_Å3": {"V": 11.5, "Fe": 13.9, "Ga": 15.6}}, "structure": {"cell": {"a": 4.711, "b": 4.67, "c": 9.435, "beta": 90.25}, "sites": [["V", "1a", 0, 0, 0], ["V", "1a", 0.0105, 0, 0.4989], ["V", "1a", 0.5078, 0, 1.0017], ["V", "1b", 0.2522, 0.5, 0.3767], ["V", "1b", 0.2526, 0.5, 0.8764], ["V", "2c", 0.7526, 0.2486, 0.75], ["V", "2c", 0.7596, 0.2465, 0.2526], ["Fe", "1a", 0.5063, 0, 0.5002], ["Fe", "1b", 0.2546, 0.5, 0.1274], ["Fe", "1b", 0.2534, 0.5, 0.6254], ["Ga", "1a", 0.2556, 0, 0.7496], ["Ga", "1a", 0.2578, 0, 0.2504], ["Ga", "1b", 0.7516, 0.5, 0.5016], ["Ga", "1b", 0.7547, 0.5, 0.0018]], "relaxed_in": "r²SCAN", "starting_structure": "a calculated one from the Materials Project"}, "ground_state": {"method": "r²SCAN", "program": "our DFT code", "energy_above_hull_meV_per_atom": 44, "magnetic_order": "ferrimagnetic", "kind_of_order_is_decided_in_this_method": false}, "notes_on_the_results": {"notes": ["The remaining notes are on the crystal's structure and ground state.", "The magnetic order is undecided, since the lowest states are too close to rank with confidence."]}, "run_times": {"this_property": ["Our DFT code, r²SCAN single point with Bader charges (16 atoms, 432 k-points, spin-polarised): 3.9 min on 16 vCPUs (AMD EPYC)."]}}